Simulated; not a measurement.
{"formula": "Fr2PoCl6", "space_group": "Fm-3m", "property": "relaxed structure and formation energy", "method": {"name": "r²SCAN+rVV10", "program": "our DFT code", "known_error": "On compounds with a large volume per atom in our tests, it missed measured formation enthalpies by 0.06 eV per atom and volumes by 1.7% on average."}, "notes": ["A learned potential took the relaxation's first steps, and DFT finished it. No distortion of lower symmetry was looked for, except any that an order of spins or orbitals brings, so the crystal may be unstable against one.", "The values with spin–orbit coupling rest on a further run, with no atom moved. All the others leave it out. In our tests on six compounds, our DFT code and VASP differed by 0.01 eV per atom on average in the coupling's effect on the formation energy.", "The hull is built from a list of measured and predicted phases of these elements, in the same method. Most of those were relaxed by a learned potential and then loosely by DFT, which in a few left the potential's cell as it was.", "The density takes Po's mass number as 209.", "Nearly all the compounds of Fr and Po from which the hull is built are copies of like elements' compounds, so a missing competing phase is likelier than usual.", "Polonium and francium have no stable isotopes, so this crystal is radioactive.", "Without spin–orbit coupling, the gap in r²SCAN+rVV10 of a compound of Pb, Bi or Po can be far wider than the real one, as it is in PbTe and Bi₂Te₃.", "With spin–orbit coupling a gap in r²SCAN+rVV10 is usually too narrow, so it needn't be nearer the real one than the gap without."], "structure": {"cell": {"a": 10.579}, "sites": [["Fr", "8c", 0.25, 0.25, 0.25], ["Po", "4a", 0, 0, 0], ["Cl", "24e", 0.2469, 0, 0]], "relaxed_in": "r²SCAN+rVV10", "before_relaxation": {"source": "a guess, made by putting other elements into another crystal's structure, with its cell estimated from like compounds, by learned potentials and a fit to DFT's volumes", "space_group": "Fm-3m", "cell": {"a": 10.722}, "sites": [["Fr", "8c", 0.25, 0.25, 0.25], ["Po", "4a", 0, 0, 0], ["Cl", "24e", 0.246, 0, 0]]}}, "values": {"formation_energy_eV_per_atom": -1.676, "energy_above_hull_meV_per_atom": 0, "band_gap_eV": 3.56, "gap_is_direct": false, "least_direct_gap_eV": 3.76, "density_g_per_cm3": 4.87, "volume_Å3_per_atom": 32.89, "magnetic_order": "none", "formation_energy_with_spin_orbit_eV_per_atom": -1.612, "band_gap_with_spin_orbit_eV": 2.5, "least_direct_gap_with_spin_orbit_eV": 2.81, "dimensions_of_bonding": 3, "is_polar": false, "nearest_neighbours_Å": {"Po–Cl": 2.61, "Fr–Cl": 3.74}, "neighbours": {"Fr": "12 Cl at 3.74 Å [FrCl₁₂ cuboctahedron]", "Po": "6 Cl at 2.61 Å [PoCl₆ octahedron]", "Cl": "1 Po at 2.61 Å and 4 Fr at 3.74 Å"}, "lowest_mixture_of_other_formulas": [{"formula": "Fr3PoCl7", "space_group": "P4/mbm", "share_of_atoms": 0.815, "formation_energy_eV_per_atom": -1.74, "structure_is_by_analogy": true}, {"formula": "PoCl4", "space_group": "C2/c", "share_of_atoms": 0.185, "formation_energy_eV_per_atom": -0.914, "structure_is_by_analogy": true}], "energy_above_that_mixture_meV_per_atom": -89}, "notes_on_the_results": {"notes": ["The formation energy is relative to bcc Fr (a calculated form, as the solid has never been made), simple cubic Po and Cl₂ molecules.", "Another structure of this formula, one built by analogy with a form of Cs₂CeCl₆, in space group P-3m1, lies 9 meV per atom above the crystal.", "The relaxed crystal is itself among the listed phases, one built by analogy with a form of Cs₂TeCl₆.", "No moments survive from a start with parallel spins.", "The band gap is indirect, from W to L. The least direct gap lies at L."]}, "run_times": {"relaxation_and_ground_state": ["The learned potential PET-MAD, first guess at the structure, which DFT may not use (9 atoms): 12 s on 4 vCPUs (AMD EPYC).", "Our DFT code, r²SCAN+rVV10 single point, 3 runs (9 atoms): from 12 s (3×3×3 k-mesh) to 36 s (3×3×3 k-mesh, spin-polarised) on 4 vCPUs (Intel Xeon), summing to 73 s.", "Our DFT code, r²SCAN+rVV10 relaxation (9 atoms, 3×3×3 k-mesh, 4 steps): 47 s on 4 vCPUs (Intel Xeon).", "Our DFT code, r²SCAN+rVV10 single point with band energies, 2 runs (9 atoms, 3×3×3 k-mesh): 17 s (bands at 13 k-points) and 22 s (bands at 22 k-points) on 4 vCPUs (Intel Xeon).", "Our DFT code, r²SCAN+rVV10+SOC single point with band energies, 2 runs (9 atoms, 3×3×3 k-mesh): 29 s (bands at 10 k-points) and 84 s (with a search for the band edges over many further k-points) on 16 vCPUs (Intel Xeon).", "Together these used 42 vCPU-minutes."]}}